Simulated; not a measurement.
{"formula": "La3AlTiS7", "space_group": "P6_3", "property": "band gap and magnetic moments under pressure", "method": {"name": "r²SCAN, from cells of slightly less and more volume with the shape and atoms relaxed, at 0 K", "program": "dft", "known_error": "In our tests of r²SCAN on nine mostly stiff crystals without moments, the gap's dE/d ln V was on average 1.0 eV from the measured one and its dE/dP 7 meV per GPa, though a soft crystal's error per GPa can be many times that, and those tests say nothing of a magnet's slopes."}, "notes": ["The remaining notes are on the crystal's structure and ground state.", "r²SCAN can choose the wrong magnetic order, or give one to a crystal that really has none."], "caution": "Some of these results are doubtful; see the notes after them.", "structure": {"cell": {"a": 10.115, "c": 6.29}, "sites": [["La", "6c", 0.1485, 0.3773, 0], ["Al", "2b", "1/3", "2/3", 0.424], ["Ti", "2a", 0, 0, 0.324], ["S", "2b", "1/3", "2/3", 0.7794], ["S", "6c", 0.0921, 0.2276, 0.5766], ["S", "6c", 0.0994, 0.5765, 0.2812]], "relaxed_in": "r²SCAN", "starting_structure": "a calculated one from the Materials Project"}, "values": {"gap_slope_with_pressure_meV_per_GPa": -14.3, "gap_slope_with_log_volume_eV": 0.85, "least_direct_gap_slope_with_log_volume_eV": 0.72, "log_moment_slope_with_log_volume": 0.05, "hydrostatic_bulk_modulus_GPa": 59.3}, "ground_state": {"method": "r²SCAN", "program": "dft", "energy_above_hull_meV_per_atom": 0, "band_gap_eV": 0.22, "magnetic_order": "ferromagnetic", "kind_of_order_is_decided_in_this_method": false}, "notes_on_the_results": {"notes": ["With 1% less and more volume (steps of 0.01 in ln V), and the shape and atoms relaxed, in the same magnetic order, the pressure changes by +0.61 and −0.58 GPa, which is a bulk modulus of 59.3 GPa. Each 1% of volume changes a by 0.34% and c by 0.32%.", "The r²SCAN gap changes by −8 meV when squeezed and by +9 meV when stretched, so dE/d ln V is 0.85 eV and dE/dP is −14.3 meV per GPa.", "The least direct gap changes by −7 meV when squeezed and by +8 meV when stretched, so its dE/d ln V is 0.72 eV and its dE/dP is −12.2 meV per GPa.", "The integral of the spin density's size, which is 0.18 μB per atom, changes by −0.05% when squeezed and by +0.05% when stretched, so d ln m/d ln V is 0.05. The net moment doesn't change.", "A slope of under 1 eV in the volume is within the method's error, so even its sign is unsure.", "The remaining notes are on the crystal's structure and ground state.", "The crystal's relaxation moved far from the starting structure.", "The magnetic order is undecided, since the lowest states are too close to rank with confidence.", "A distortion to a lower symmetry strains the crystal by up to 0.5% and shifts atoms by up to 0.05 Å, which is averaged out in the structure that is given.", "Calculated moments can open a gap as narrow as this crystal's in one that is really a metal, as r²SCAN's do in TaSe₂, though a real gap may also be wider."]}, "run_times": {"this_property": ["r²SCAN relaxation in a fixed cell, 9 runs (24 atoms, 80 k-points, spin-polarised): from 89 s (3 steps) to 3.0 min (5 steps) on 16 vCPUs (AMD EPYC), summing to 20 min.", "r²SCAN single point with band energies, 3 runs (24 atoms, 80 k-points, bands at 108 k-points, spin-polarised): 2.1 to 2.7 min each on 16 vCPUs (AMD EPYC), summing to 7.2 min.", "Together these used 7.3 vCPU-hours."]}}